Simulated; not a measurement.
{"formula": "GaGeAsSe", "space_group": "P3m1", "property": "band gap under pressure", "method": {"name": "r²SCAN+rVV10, from cells of slightly less and more volume with the shape and atoms relaxed, at 0 K", "program": "dft", "known_error": "In our tests of r²SCAN on nine mostly stiff crystals without moments, the gap's dE/d ln V was on average 1.0 eV from the measured one and its dE/dP 7 meV per GPa, though a soft crystal's error per GPa can be many times that."}, "notes": ["Its molecules, chains or layers are only weakly bound to one another, so the modulus, and any slope per GPa, is rough."], "caution": "The crystal's structure or ground state is in some doubt; see the notes after the results.", "structure": {"cell": {"a": 3.777, "c": 7.911}, "sites": [["Ga", "1a", 0, 0, 0], ["Ge", "1a", 0, 0, 0.3064], ["As", "1b", "1/3", "2/3", 0.4479], ["Se", "1c", "2/3", "1/3", 0.857]], "relaxed_in": "r²SCAN+rVV10", "starting_structure": "a calculated one from the Alexandria database"}, "values": {"gap_slope_with_pressure_meV_per_GPa": -235, "gap_slope_with_log_volume_eV": 5.77, "least_direct_gap_slope_with_log_volume_eV": 3.97, "hydrostatic_bulk_modulus_GPa": 24.5}, "ground_state": {"method": "r²SCAN+rVV10", "program": "dft", "energy_above_hull_meV_per_atom": 29, "band_gap_eV": 0.77, "magnetic_order": "none"}, "notes_on_the_results": {"notes": ["With 2% less and more volume (steps of 0.02 in ln V), and the shape and atoms relaxed, the pressure changes by +0.55 and −0.44 GPa, which is a bulk modulus of 24.5 GPa. Each 1% of volume changes a by 0.09% and c by 0.83%.", "The r²SCAN+rVV10 gap changes by −119 meV when squeezed and by +112 meV when stretched, so dE/d ln V is 5.77 eV and dE/dP is −235.0 meV per GPa.", "The least direct gap changes by −81 meV when squeezed and by +77 meV when stretched, so its dE/d ln V is 3.97 eV and its dE/dP is −161.6 meV per GPa.", "The remaining notes are on the crystal's structure and ground state.", "At its size, the gap in r²SCAN+rVV10 is typically 20 to 40% too narrow, by our tests, and can be under half the real one."]}, "run_times": {"this_property": ["r²SCAN+rVV10 relaxation in a fixed cell, 5 runs (4 atoms, 450 k-points): from 11 s (1 step) to 36 s (6 steps) on 4 vCPUs (AMD EPYC), summing to 1.9 min.", "r²SCAN+rVV10 single point with band energies, 3 runs (4 atoms, 243 k-points, bands at 51 k-points): 11 to 13 s each on 4 vCPUs (AMD EPYC), summing to 37 s.", "Together these used 9.9 vCPU-minutes."]}}